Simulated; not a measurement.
{"material": "amorphous SiO₂/largely crystalline HfO₂ with an oxide layer of 75% Ta and 25% Lu", "family": "dipole layers between amorphous silica and largely crystalline hafnia", "design": {"dopant": "Lu", "codopant": "Ta", "share": 75}, "added_cations_1e14_per_cm2": {"Lu": 1.81, "Ta": 5.44}, "method": "Learned potentials made this structure. NEP89 quenched the two films, and PET-MAD relaxed them, and then, with every mass set to 25 u, melted the middle of the stack at 5000 K, held it at 3200 K for 4.5 ps, cooled it to 1400 K in 9 ps and then to 100 K, and relaxed it. r²SCAN at 500 eV (PAW, Γ point, dipole correction) then relaxed it for up to 12 steps, towards 0.12 eV/Å. Atoms tagged 0 stayed where the potentials put them, and those tagged 2 moved as one body. The undoped stacks' and crystalline oxides' values were calculated beforehand in the DFT code, with the same PAW files. A threshold shift is the vacuum step of a blank, which is the same stack with a layer of HfO₂, less this stack's.", "check_against_measurements": "This method missed its check: for six elements, differences between mean shifts were 0.32 V off, where 0.25 was allowed and predicting no change gives 0.44. That supports a large change's direction, and not its size. The other quantities are unchecked. No measured shift was compared for Lu.", "limits": "There is no silicon channel, gate metal or fixed charge, and the layer was put at the interface by hand. The potentials have no explicit long-range electrostatics. PET-MAD's energies favour large dipoles more than r²SCAN's do, so it probably exaggerates differences between layers. The slab's free faces can set its gap. The melt's height is fixed by an assumed volume for each oxide, which the added thickness mostly repeats.", "note": "This is one small glass. Its step scatters from glass to glass by 0.6 to 1.2 V, depending on the layer, so only the mean of many is a prediction. A state's shares are as the DFT code divides it among the atoms, and another division would give other shares.", "zero_of_the_shifts": "The blank only adds HfO₂ to HfO₂, which should shift nothing, yet its vacuum step lies 0.26 ± 0.05 V from that of the stack with no layer, for an unknown cause. So the zero of these shifts is unsure by about that much, and those from the blank were mostly more negative than the measured ones.", "threshold_shift_of_all_cells_V": {"mean": 0.035, "standard_error": 0.078, "cells": 127, "mean_from_the_stack_with_no_layer": 0.296}, "r2SCAN": {"vacuum_step_hafnia_less_silica_eV": -0.408, "slab_gap_eV": 3.467, "highest_filled_state_shares": {"O": 0.95, "Si": 0.0, "Hf": 0.05, "Ta": 0.0, "Lu": 0.0}, "lowest_empty_state_shares": {"O": 0.35, "Si": 0.02, "Hf": 0.04, "Ta": 0.58, "Lu": 0.01}, "threshold_shift_V": -1.595, "largest_force_left_eV_per_angstrom": 0.088, "dopants": {"Lu": {"effective_coordination_number": 4.62, "oxygen_bond_angstrom": 2.194, "share_of_its_oxygens_on_Si": 0.2, "share_of_its_oxygens_on_Hf": 0.6}, "Ta": {"effective_coordination_number": 4.99, "oxygen_bond_angstrom": 1.931, "share_of_its_oxygens_on_Si": 0.43, "share_of_its_oxygens_on_Hf": 0.46}}, "Si_O_Si_bridges": 40, "oxygens_on_one_Si": 16, "O_O_bonds": 0}, "structure_from_the_learned_potentials": {"cell_angstrom": [10.5, 10.5, 30.0], "elements": "O O Si O Si Si Si O O O O Si O O O O O O O Si O Si O Si O Si Si O O Si O Si O O O O O Si O O Si O Si Si O O Si O O O O Si Si O O O Si O Si O O O O O O O O Si O Si Si O Hf O O Hf O Hf O O Hf O Hf O O O O O Hf Hf O O Hf O O O O Hf O O Hf O O O O O O O Hf Hf O O O O Hf O Hf O Hf Hf O O Hf Hf Hf O O Hf O O Hf O Hf O O O O Hf O Hf O O O O O Ta O O O O O O O O O O Ta Ta Ta O O Lu O O Ta O Ta O O Lu", "tags": "01110001101101101001010101101101101111000100010111111011000110001001110122111111122221211221121121211211112212212122222112221121222221112211212111111111111111111111111111", "positions_angstrom": [[1.367, 3.552, 9.083], [2.897, 3.799, 11.307], [6.701, 5.162, 9.643], [4.648, 7.122, 12.867], [2.68, 0.043, 7.288], [1.785, 3.06, 7.587], [7.221, 2.867, 5.972], [7.284, 0.44, 11.425], [9.066, 9.197, 16.579], [1.906, 1.447, 7.52], [7.857, 3.958, 13.532], [1.75, 10.001, 15.122], [5.672, 4.278, 8.675], [8.884, 8.801, 10.886], [2.655, 0.837, 15.052], [3.459, 10.0, 8.634], [0.771, 8.104, 11.678], [0.466, 3.497, 6.662], [2.461, 7.602, 8.614], [2.17, 2.224, 14.35], [6.526, 1.433, 5.571], [9.178, 9.676, 15.026], [8.234, 2.994, 7.324], [7.488, 9.542, 10.626], [9.153, 5.465, 6.594], [5.196, 7.478, 11.378], [6.901, 4.72, 12.481], [6.089, 9.77, 6.805], [7.318, 4.378, 10.941], [4.025, 3.294, 12.372], [8.081, 5.749, 8.912], [10.449, 9.243, 10.885], [1.97, 6.32, 13.192], [5.876, 3.805, 6.185], [0.261, 2.96, 11.252], [0.924, 5.492, 10.922], [5.752, 6.258, 10.448], [1.396, 3.952, 10.649], [10.291, 7.312, 7.907], [7.688, 7.738, 7.382], [4.943, 3.433, 7.496], [9.424, 1.892, 13.251], [8.811, 6.591, 7.715], [9.366, 3.856, 6.442], [3.839, 0.305, 6.14], [3.866, 8.194, 10.739], [5.399, 0.698, 6.537], [4.469, 1.777, 11.879], [9.824, 6.312, 12.881], [7.213, 6.28, 13.033], [8.69, 8.475, 13.996], [0.748, 6.549, 12.155], [8.607, 6.825, 13.805], [5.242, 8.067, 8.595], [2.385, 8.851, 14.184], [1.805, 9.668, 16.76], [3.756, 8.474, 9.166], [8.5, 3.417, 5.052], [6.584, 8.789, 7.972], [5.314, 4.291, 12.56], [0.185, 10.183, 14.717], [1.533, 9.385, 6.992], [3.312, 3.668, 7.285], [7.314, 9.8, 9.021], [3.869, 5.47, 15.393], [0.505, 9.265, 9.384], [5.182, 1.82, 7.727], [0.136, 1.669, 12.209], [7.259, 0.926, 17.421], [2.788, 5.675, 16.628], [1.046, 8.33, 8.17], [0.002, 0.245, 11.459], [8.424, 9.55, 23.413], [4.926, 0.485, 24.94], [8.094, 5.437, 17.685], [1.407, 0.326, 18.572], [8.399, 8.116, 19.071], [10.212, 8.085, 20.665], [5.566, 4.648, 17.908], [8.439, 8.915, 21.358], [8.472, 4.906, 19.616], [10.172, 5.418, 23.132], [1.42, 4.299, 23.417], [3.174, 0.162, 23.129], [3.172, 5.409, 23.122], [1.351, 9.297, 21.355], [10.174, 0.167, 23.121], [6.525, 9.778, 19.378], [1.155, 5.298, 19.376], [6.674, 6.885, 24.514], [1.422, 0.484, 24.942], [4.762, 1.874, 18.072], [6.711, 8.167, 20.586], [1.42, 2.926, 24.892], [10.112, 1.226, 17.941], [3.591, 6.424, 17.903], [4.919, 2.927, 24.895], [8.555, 10.346, 18.74], [3.172, 2.883, 22.935], [4.848, 9.414, 21.223], [7.125, 2.24, 21.012], [8.421, 5.738, 24.948], [6.842, 7.631, 16.681], [9.839, 6.06, 20.465], [1.721, 6.921, 20.436], [3.182, 4.432, 19.369], [10.173, 8.141, 22.935], [6.673, 8.139, 22.931], [3.367, 8.39, 17.243], [10.174, 6.888, 24.52], [4.923, 5.736, 24.937], [5.455, 9.872, 13.847], [10.174, 2.891, 22.934], [5.203, 1.697, 20.694], [3.174, 6.882, 24.51], [3.173, 8.135, 22.926], [10.175, 1.634, 24.515], [6.675, 0.166, 23.124], [6.674, 1.632, 24.519], [3.199, 2.968, 20.815], [7.255, 3.157, 19.171], [8.424, 0.484, 24.941], [1.423, 9.549, 23.413], [3.174, 1.632, 24.52], [8.975, 7.214, 17.292], [4.906, 4.298, 21.148], [8.423, 8.179, 24.887], [3.039, 8.297, 20.904], [4.922, 8.177, 24.884], [8.425, 2.926, 24.889], [4.923, 4.294, 23.416], [6.674, 5.414, 23.125], [8.424, 4.301, 23.419], [1.905, 1.985, 17.567], [6.686, 3.331, 15.877], [8.235, 3.918, 21.337], [1.426, 8.178, 24.886], [4.925, 9.548, 23.413], [1.528, 1.631, 12.991], [4.675, 0.215, 19.378], [1.425, 5.737, 24.943], [1.542, 4.05, 21.177], [6.668, 2.887, 22.938], [2.969, 9.328, 19.101], [6.314, 8.656, 11.326], [5.824, 0.674, 12.649], [10.229, 3.916, 18.712], [2.114, 7.042, 16.0], [8.404, 0.954, 20.349], [0.198, 6.743, 18.147], [9.231, 2.842, 16.038], [6.794, 6.087, 20.052], [1.694, 4.668, 17.248], [8.057, 0.344, 14.897], [3.41, 3.135, 13.862], [4.478, 8.079, 15.574], [6.367, 2.586, 17.591], [3.328, 7.155, 14.264], [4.89, 5.396, 19.525], [1.14, 3.022, 15.269], [2.692, 1.208, 19.944], [6.554, 5.608, 16.174], [4.629, 7.182, 20.113], [4.748, 9.828, 17.426], [0.384, 2.93, 17.109], [8.625, 6.25, 15.309], [8.168, 2.387, 14.574], [10.439, 9.602, 19.265], [6.386, 1.918, 13.797], [6.186, 9.468, 15.918]]}, "structure_after_r2SCAN": {"cell_angstrom": [10.5, 10.5, 30.0], "elements": "O O Si O Si Si Si O O O O Si O O O O O O O Si O Si O Si O Si Si O O Si O Si O O O O O Si O O Si O Si Si O O Si O O O O Si Si O O O Si O Si O O O O O O O O Si O Si Si O Hf O O Hf O Hf O O Hf O Hf O O O O O Hf Hf O O Hf O O O O Hf O O Hf O O O O O O O Hf Hf O O O O Hf O Hf O Hf Hf O O Hf Hf Hf O O Hf O O Hf O Hf O O O O Hf O Hf O O O O O Ta O O O O O O O O O O Ta Ta Ta O O Lu O O Ta O Ta O O Lu", "tags": "01110001101101101001010101101101101111000100010111111011000110001001110122111111122221211221121121211211112212212122222112221121222221112211212111111111111111111111111111", "positions_angstrom": [[1.367, 3.552, 9.083], [2.962, 3.518, 11.31], [6.727, 5.126, 9.649], [4.686, 6.93, 12.812], [2.68, 0.043, 7.288], [1.785, 3.06, 7.587], [7.221, 2.867, 5.972], [7.431, 0.319, 11.478], [9.179, 8.816, 16.559], [1.906, 1.447, 7.52], [7.866, 3.657, 13.51], [1.856, 9.665, 15.14], [5.672, 4.278, 8.675], [8.873, 8.6, 10.793], [2.768, 0.494, 15.048], [3.459, 10.0, 8.634], [0.759, 7.856, 11.594], [0.466, 3.497, 6.662], [2.461, 7.602, 8.614], [2.278, 1.879, 14.356], [6.526, 1.433, 5.571], [9.286, 9.349, 15.026], [8.234, 2.994, 7.324], [7.538, 9.469, 10.611], [9.153, 5.465, 6.594], [5.198, 7.42, 11.366], [6.934, 4.475, 12.488], [6.089, 9.77, 6.805], [7.339, 4.296, 10.913], [4.094, 2.974, 12.363], [8.081, 5.749, 8.912], [10.442, 9.043, 10.875], [1.997, 6.091, 13.171], [5.876, 3.805, 6.185], [0.374, 2.667, 11.227], [0.977, 5.256, 10.947], [5.807, 6.25, 10.428], [1.462, 3.736, 10.679], [10.291, 7.312, 7.907], [7.688, 7.738, 7.382], [4.943, 3.433, 7.496], [9.562, 1.703, 13.292], [8.811, 6.591, 7.715], [9.366, 3.856, 6.442], [3.839, 0.305, 6.14], [3.878, 8.168, 10.736], [5.399, 0.698, 6.537], [4.544, 1.466, 11.864], [9.854, 6.042, 12.841], [7.25, 6.01, 13.097], [8.759, 8.167, 13.997], [0.777, 6.322, 12.144], [8.674, 6.524, 13.82], [5.242, 8.067, 8.595], [2.51, 8.524, 14.215], [1.91, 9.302, 16.76], [3.756, 8.474, 9.166], [8.5, 3.417, 5.052], [6.584, 8.789, 7.972], [5.355, 4.016, 12.517], [0.297, 9.843, 14.716], [1.533, 9.385, 6.992], [3.312, 3.668, 7.285], [7.314, 9.8, 9.021], [3.811, 5.096, 15.298], [0.505, 9.265, 9.384], [5.182, 1.82, 7.727], [0.238, 1.42, 12.239], [7.312, 0.462, 17.373], [2.801, 5.3, 16.59], [1.046, 8.33, 8.17], [-0.013, -0.014, 11.557], [8.538, 8.987, 23.391], [5.04, -0.077, 24.918], [8.259, 5.041, 17.67], [1.485, -0.099, 18.577], [8.505, 7.668, 19.039], [10.328, 7.589, 20.601], [5.686, 4.217, 17.877], [8.552, 8.403, 21.325], [8.57, 4.436, 19.613], [10.285, 4.855, 23.109], [1.533, 3.736, 23.395], [3.288, -0.401, 23.106], [3.286, 4.847, 23.1], [1.454, 8.791, 21.317], [10.288, -0.396, 23.098], [6.63, 9.3, 19.348], [1.27, 4.82, 19.408], [6.788, 6.323, 24.491], [1.536, -0.079, 24.919], [4.851, 1.439, 18.084], [6.821, 7.68, 20.565], [1.533, 2.363, 24.869], [10.186, 0.8, 17.908], [3.677, 5.984, 17.844], [5.032, 2.365, 24.873], [8.637, 9.896, 18.722], [3.285, 2.321, 22.913], [4.971, 8.899, 21.198], [7.22, 1.761, 20.98], [8.535, 5.175, 24.925], [6.979, 7.23, 16.686], [9.936, 5.565, 20.472], [1.854, 6.404, 20.466], [3.292, 3.951, 19.346], [10.286, 7.578, 22.912], [6.786, 7.576, 22.908], [3.441, 7.974, 17.244], [10.287, 6.325, 24.497], [5.037, 5.174, 24.914], [5.543, 9.56, 13.91], [10.288, 2.328, 22.911], [5.304, 1.207, 20.673], [3.288, 6.32, 24.488], [3.287, 7.572, 22.904], [10.288, 1.071, 24.493], [6.788, -0.396, 23.101], [6.788, 1.069, 24.496], [3.322, 2.473, 20.791], [7.357, 2.678, 19.129], [8.538, -0.078, 24.919], [1.537, 8.986, 23.39], [3.287, 1.07, 24.497], [9.141, 6.818, 17.299], [5.044, 3.791, 21.099], [8.536, 7.617, 24.864], [3.142, 7.807, 20.89], [5.036, 7.615, 24.862], [8.539, 2.363, 24.867], [5.036, 3.732, 23.394], [6.788, 4.851, 23.103], [8.537, 3.738, 23.396], [1.981, 1.578, 17.595], [6.754, 2.918, 15.857], [8.342, 3.415, 21.307], [1.539, 7.615, 24.863], [5.038, 8.986, 23.39], [1.651, 1.32, 12.972], [4.777, -0.271, 19.369], [1.539, 5.174, 24.92], [1.652, 3.532, 21.151], [6.782, 2.325, 22.916], [3.06, 8.858, 19.089], [6.282, 8.669, 11.344], [5.869, 0.311, 12.642], [10.317, 3.483, 18.711], [2.152, 6.703, 16.003], [8.5, 0.484, 20.334], [0.332, 6.397, 18.25], [9.284, 2.488, 16.049], [6.904, 5.624, 20.026], [1.735, 4.285, 17.24], [8.197, 0.038, 14.871], [3.51, 2.802, 13.865], [4.598, 7.644, 15.58], [6.445, 2.134, 17.566], [3.407, 6.811, 14.261], [4.984, 4.921, 19.498], [1.225, 2.635, 15.278], [2.793, 0.725, 19.946], [6.722, 5.212, 16.192], [4.721, 6.697, 20.069], [4.83, 9.402, 17.422], [0.451, 2.506, 17.111], [8.787, 5.908, 15.298], [8.223, 2.065, 14.564], [10.518, 9.179, 19.248], [6.469, 1.565, 13.757], [6.299, 9.07, 15.945]]}, "run_times": ["melt and quench of 2 cells with the learned potential PET-MAD, 64 runs (170 atoms): 3,289 to 6,056 s each on 4 vCPUs (AMD EPYC, Intel Xeon).", "r²SCAN relaxation, 127 runs (170 atoms): 133 to 1,243 s each on 16 vCPUs (AMD EPYC, Intel Xeon).", "HSE06 single point, 4 runs (170 atoms): 658 to 1,104 s each on 16 vCPUs (AMD EPYC, Intel Xeon)."]}